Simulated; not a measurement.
{"formula": "NbVRu2Sb2", "space_group": "Pm", "property": "electric field gradients and quadrupole couplings", "method": {"name": "r²SCAN", "program": "dft", "known_error": "In our tests on 74 crystals, 83 quadrupole couplings of various elements lay typically 10% from the measured ones, and within 25% four times in five, though small ones can be far off."}, "notes": ["The gradients are for atoms at rest. Vzz is the tensor's principal value of largest size. A coupling is the size of eQVzz/h, for the isotope's tabulated quadrupole moment Q (Stone, IAEA, INDC(NDS)-0833, 2021). A site's number counts its element's sites in the structure's order.", "Spin–orbit coupling is left out, which can move the gradients at and beside Sb. In our tests it moved some heavy elements' by next to nothing, and Bi's in Bi₂Se₃ by over half."], "caution": "Some of these results are doubtful; see the notes after them.", "structure": {"cell": {"a": 8.605, "b": 4.309, "c": 12.909, "beta": 109.46}, "sites": [["Nb", "1a", 0, 0, 0], ["Nb", "1a", 0.2472, 0, 0.4987], ["Nb", "1a", 0.498, 0, -0.0001], ["Nb", "1b", 0.624, 0.5, 0.7487], ["V", "1a", 0.7482, 0, 0.4963], ["V", "1b", 0.1211, 0.5, 0.7461], ["V", "1b", 0.3749, 0.5, 0.25], ["V", "1b", 0.8728, 0.5, 0.25], ["Ru", "1a", 0.1832, 0, 0.8709], ["Ru", "1a", 0.4394, 0, 0.3735], ["Ru", "1a", 0.6874, 0, 0.8746], ["Ru", "1a", 0.931, 0, 0.372], ["Ru", "1b", 0.0648, 0.5, 0.1284], ["Ru", "1b", 0.3064, 0.5, 0.6243], ["Ru", "1b", 0.5612, 0.5, 0.1275], ["Ru", "1b", 0.8129, 0.5, 0.6205], ["Sb", "1a", 0.1252, 0, 0.2512], ["Sb", "1a", 0.3714, 0, 0.749], ["Sb", "1a", 0.6229, 0, 0.2496], ["Sb", "1a", 0.8736, 0, 0.7447], ["Sb", "1b", 0.2477, 0.5, 0.9984], ["Sb", "1b", 0.4999, 0.5, 0.4976], ["Sb", "1b", 0.751, 0.5, 0.003], ["Sb", "1b", 0.9944, 0.5, 0.4955]], "relaxed_in": "r²SCAN", "starting_structure": "a calculated one from the Open Quantum Materials Database"}, "values": {"sites": {"Nb1": {"Vzz_1e21_V_per_m2": -0.37, "asymmetry": 0.75, "isotope": "93Nb", "quadrupole_coupling_size_MHz": 2.87, "highest_NQR_line_MHz": 0.456}, "Nb2": {"Vzz_1e21_V_per_m2": -0.73, "asymmetry": 0.13, "isotope": "93Nb", "quadrupole_coupling_size_MHz": 5.67, "highest_NQR_line_MHz": 0.944}, "Nb3": {"Vzz_1e21_V_per_m2": -0.9, "asymmetry": 0.4, "isotope": "93Nb", "quadrupole_coupling_size_MHz": 6.93, "highest_NQR_line_MHz": 1.14}, "Nb4": {"Vzz_1e21_V_per_m2": 0.59, "asymmetry": 0.27, "isotope": "93Nb", "quadrupole_coupling_size_MHz": 4.6, "highest_NQR_line_MHz": 0.762}, "V1": {"Vzz_1e21_V_per_m2": -0.36, "asymmetry": 0.16, "isotope": "51V", "quadrupole_coupling_size_MHz": 0.452, "highest_NQR_line_MHz": 0.097}, "V2": {"Vzz_1e21_V_per_m2": 0.21, "asymmetry": 0.36, "isotope": "51V", "quadrupole_coupling_size_MHz": 0.269, "highest_NQR_line_MHz": 0.057}, "V3": {"Vzz_1e21_V_per_m2": 0.53, "asymmetry": 0.71, "isotope": "51V", "quadrupole_coupling_size_MHz": 0.67, "highest_NQR_line_MHz": 0.136}, "V4": {"Vzz_1e21_V_per_m2": 0.32, "asymmetry": 0.32, "isotope": "51V", "quadrupole_coupling_size_MHz": 0.401, "highest_NQR_line_MHz": 0.085}, "Ru1": {"Vzz_1e21_V_per_m2": -2.98, "asymmetry": 0.68, "isotope": "101Ru", "quadrupole_coupling_size_MHz": 33.2, "highest_NQR_line_MHz": 9.26}, "Ru2": {"Vzz_1e21_V_per_m2": -2.39, "asymmetry": 0.01, "isotope": "101Ru", "quadrupole_coupling_size_MHz": 26.5, "highest_NQR_line_MHz": 7.96}, "Ru3": {"Vzz_1e21_V_per_m2": -0.133, "asymmetry": 0.99, "isotope": "101Ru", "quadrupole_coupling_size_MHz": 1.48, "highest_NQR_line_MHz": 0.393}, "Ru4": {"Vzz_1e21_V_per_m2": -2.46, "asymmetry": 0.0, "isotope": "101Ru", "quadrupole_coupling_size_MHz": 27.4, "highest_NQR_line_MHz": 8.21}, "Ru5": {"Vzz_1e21_V_per_m2": -2.68, "asymmetry": 0.91, "isotope": "101Ru", "quadrupole_coupling_size_MHz": 29.8, "highest_NQR_line_MHz": 8.0}, "Ru6": {"Vzz_1e21_V_per_m2": 2.88, "asymmetry": 0.01, "isotope": "101Ru", "quadrupole_coupling_size_MHz": 32.1, "highest_NQR_line_MHz": 9.62}, "Ru7": {"Vzz_1e21_V_per_m2": -2.71, "asymmetry": 0.82, "isotope": "101Ru", "quadrupole_coupling_size_MHz": 30.2, "highest_NQR_line_MHz": 8.23}, "Ru8": {"Vzz_1e21_V_per_m2": -2.4, "asymmetry": 0.12, "isotope": "101Ru", "quadrupole_coupling_size_MHz": 26.7, "highest_NQR_line_MHz": 7.99}, "Sb1": {"Vzz_1e21_V_per_m2": -3.07, "asymmetry": 0.61, "Vzz_axis": "at 55° to its shortest bond (to Ru)", "isotope": "121Sb", "quadrupole_coupling_size_MHz": 40.3, "highest_NQR_line_MHz": 11.4}, "Sb2": {"Vzz_1e21_V_per_m2": -2.43, "asymmetry": 0.18, "Vzz_axis": "at 28° to its shortest bond (to Ru)", "isotope": "121Sb", "quadrupole_coupling_size_MHz": 31.8, "highest_NQR_line_MHz": 9.49}, "Sb3": {"Vzz_1e21_V_per_m2": -1.66, "asymmetry": 0.88, "Vzz_axis": "at 52° to its shortest bond (to Ru)", "isotope": "121Sb", "quadrupole_coupling_size_MHz": 21.9, "highest_NQR_line_MHz": 5.9}, "Sb4": {"Vzz_1e21_V_per_m2": 2.02, "asymmetry": 0.39, "Vzz_axis": "at 85° to its shortest bond (to Ru)", "isotope": "121Sb", "quadrupole_coupling_size_MHz": 26.5, "highest_NQR_line_MHz": 7.73}, "Sb5": {"Vzz_1e21_V_per_m2": 3.29, "asymmetry": 0.12, "Vzz_axis": "at 53° to its shortest bond (to Ru)", "isotope": "121Sb", "quadrupole_coupling_size_MHz": 43.2, "highest_NQR_line_MHz": 12.9}, "Sb6": {"Vzz_1e21_V_per_m2": 2.46, "asymmetry": 0.14, "Vzz_axis": "towards a neighbouring Ru", "isotope": "121Sb", "quadrupole_coupling_size_MHz": 32.3, "highest_NQR_line_MHz": 9.64}, "Sb7": {"Vzz_1e21_V_per_m2": 1.44, "asymmetry": 0.49, "Vzz_axis": "at 53° to its shortest bond (to Ru)", "isotope": "121Sb", "quadrupole_coupling_size_MHz": 18.9, "highest_NQR_line_MHz": 5.43}, "Sb8": {"Vzz_1e21_V_per_m2": -1.8, "asymmetry": 0.96, "Vzz_axis": "towards a neighbouring Ru", "isotope": "121Sb", "quadrupole_coupling_size_MHz": 23.6, "highest_NQR_line_MHz": 6.28}}}, "ground_state": {"method": "r²SCAN", "program": "dft", "energy_above_hull_meV_per_atom": 16, "magnetic_order": "none"}, "notes_on_the_results": {"notes": ["By Löwdin's projections, Sb1's p orbital along the axis of Vzz holds 1.18 electrons, and the two across it 1.19 each on average; Sb5's p orbital along the axis of Vzz holds 1.18 electrons, and the two across it 1.17 each on average; Sb6's p orbital along the axis of Vzz holds 1.18 electrons, and the two across it 1.19 each on average. These counts move charge from anions to cations, so they compare only between sites with like neighbours, and to about 0.03 electron. In our tests an imbalance of under 0.2 electron followed the gradient poorly.", "Where the asymmetry is near 1, Vzz's sign and axis say little.", "The remaining notes are on the crystal's structure and ground state.", "In r²SCAN, a gap as narrow as this crystal's is often half the real one, or less."]}, "run_times": {"this_property": ["r²SCAN single point with electric field gradients (24 atoms, 100 k-points): 44 s on 16 vCPUs (AMD EPYC).", "r²SCAN single point (24 atoms, 100 k-points): 69 s on 16 vCPUs (AMD EPYC).", "Together these used 30 vCPU-minutes."]}}